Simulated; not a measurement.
{"formula": "BaY2Ni4Ga2", "space_group": "C2/m", "property": "optical response and colour of a metal", "method": {"name": "r²SCAN", "program": "dft", "known_error": "In our tests on 21 metals, its reflectance near 633 nm missed the measured one by 4 percentage points in the median, but by 19 to 28 in copper, TiN and AuAl₂, and in an earlier test by 38 in VN."}, "notes": ["The spectrum is that of independent particles, without local fields or spin–orbit coupling. The free electrons' damping isn't calculated, but taken as 0.1 eV. The transitions between bands are smeared by 0.1 eV, and their lifetimes, which would smooth peaks and dips, are left out.", "A reflectance is a flat surface's at normal incidence, and the colour is that of its mirror reflection in daylight. They and ε are means over polarisations. The film is free-standing and has that mean ε, and the sunlight is AM1.5G. The sphere is far smaller than the wavelength, and a value for a range is a mean over photon energy.", "The lowest plasmon is taken as the first energy at which ε₁ rises through zero with an ε₂ under 2, or under 5 if that zero is sharp. The strongest peak of energy loss can lie far higher. Over 8 eV ε₁ often grazes zero, so the plasmon can be many eV wide, and another zero could have counted. Its energy hasn't been tested against measurement."], "structure": {"cell": {"a": 10.571, "b": 4.121, "c": 8.011, "beta": 99.56}, "sites": [["Ba", "2a", 0, 0, 0], ["Y", "4i", 0.3761, 0, 0.611], ["Ni", "4i", 0.0922, 0, 0.6227], ["Ni", "4i", 0.2552, 0, 0.909], ["Ga", "4i", 0.317, 0, 0.228]], "relaxed_in": "r²SCAN", "starting_structure": "a calculated one from the Open Quantum Materials Database"}, "values": {"unscreened_plasma_energy_of_free_electrons_eV": 3.14, "least_unscreened_plasma_energy_over_polarisations_eV": 2.29, "polarisation_of_plasmon_and_onset": "in the direction in which the crystal conducts best", "lowest_plasmon_eV": 12.01, "interband_onset_eV": null, "reflectance_percent": {"450 nm": 52, "550 nm": 53, "633 nm": 54, "650 nm": 55}, "permittivity_at_633_nm": {"ε1": -2.1, "ε2": 17}, "interband_ε2": {"0.5 eV": 78, "0.75 eV": 42, "1 eV": 30, "1.25 eV": 23, "1.5 eV": 19, "2 eV": 16, "3 eV": 10, "5 eV": 5.8}, "plasmonic_quality_−ε1/ε2_at_633_nm": 0.13, "colour_CIELAB": {"L*": 78, "a*": 0, "b*": 2, "C*": 2}, "sunlight_absorbed_by_an_opaque_piece_percent": 42, "daylight_through_a_10_nm_film_percent": 28, "width_of_hyperbolic_range_eV": 0.0, "absorption_of_a_small_sphere_in_water_um2_per_um3": {"400 to 700 nm": 20, "700 to 1350 nm": 6.1}, "mean_interband_ε2_from_800_to_2500_nm": 35}, "ground_state": {"method": "r²SCAN", "program": "dft", "energy_above_hull_meV_per_atom": 83, "magnetic_order": "none"}, "notes_on_the_results": {"notes": ["The free electrons' plasma energy is 3.14 eV (4.2 along b, 2.6 at 50° from c and 2.3 at 40° from a). The plasmon is given for light polarised in the direction in which the crystal conducts best. With the transitions between bands, the lowest plasmon lies at 12.01 eV, where that polarisation's ε₁ rises through zero and ε₂, with the free electrons' part, is 0.88.", "For light polarised in the direction in which the crystal conducts best, the ε₂ of the transitions between bands is already over 1 at 0.3 eV, the lowest energy that is looked at, so no onset is given. A clear window, in which it stays under 1 just above the plasmon, is looked for only where the plasmon lies under 5 eV.", "At 633 nm, by axis, ε is −5.3 + 21i at 22° from c, −5.2 + 13i along b and 4.2 + 16i at 12° from a. Depending on the polarisation, the reflectance runs from 46 to 60%, a contrast of 13 points by the unrounded values.", "The absorption of a small sphere of it in water has no strong, clear peak between 0.5 and 5 eV, but rises to 77 μm² per μm³ by 5 eV. The sphere's plasmon needs ε₁ near −3.5 and a small ε₂.", "From 1.07 eV to 2.66 eV, ε₁ is negative for one polarisation and positive for another, and that is the widest of several such stretches. But to count as hyperbolic it has to be larger in size than ε₂ in both, and no such range is 0.05 eV wide. Within that stretch it comes nearest at 1.36 eV, where ε is −15 + 18i along b and 4.9 + 17i at 9° from a."]}, "run_times": {"this_property": ["r²SCAN single point with independent-particle optics (9 atoms, 384 k-points, 152 bands, k·p interpolation between the k-points): 3.2 min on 4 vCPUs (AMD EPYC)."]}}